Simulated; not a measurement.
{"material": "amorphous Si₃N₄", "defect": "Sn in place of Si", "method": "These results are calculated by density functional theory, in the hybrid HSE06 unless a key names another functional. The film is modelled by 6 periodic cells, with no surface, which were chosen from 32 for a low energy, a wide gap and few dangling bonds. First learned NEP potentials quenched them from the melt at about 20 K/ps and a chosen density, with springs against gas molecules, and the learned PET-MAD-S 1.6 annealed those. r²SCAN then aged each by keeping whichever of over 100 local disturbances lowered it, and r²SCAN+rVV10 relaxed it to zero stress. Plain r²SCAN then relaxed its atoms once more. Each site is a random Si atom of a cell. The film only relaxes about the defect, and isn't melted or annealed with it, so an impurity that was there during growth may be bonded otherwise. Our plane-wave PAW DFT code relaxed each charge at fixed volume and spin, first in r²SCAN (500 eV) from distorted starts and from the neighbouring charges' structures, and then in HSE06 (450 eV) from the best of those, at Γ. Spin–orbit coupling and zero-point motion are left out. Charged cells have Kumagai and Oba's correction, and vertical levels that of Gake et al., both in our own code, with the film's dielectric constants from perturbation theory in r²SCAN, at Γ in one to three of its cells.", "known_error": "In our tests, mostly on vacancies, H and main-group guests in oxides and nitrides, a site's thermodynamic level in HSE06 moved by 0.05 eV in VASP at the same structures (root mean square), by 0.2 in a cell four times as large, and by 0.2 with 60% more starts, which moved a mean of six sites by 0.1. Most hardly moved, and a few by 1 eV or more. Those starts moved HSE06's vertical levels by 0.4 eV, and formation energies in both HSE06 and r²SCAN by 0.2, apart from two sites in Si₃N₄. Where we compared them, HSE06's gaps of such cells lay from about 1.5 eV under measured ones (SiO₂ and AlN) to about 1 over (Nb₂O₅), so whether a level near an edge is in a real film's gap isn't settled.", "check_against_measurements": "We found no measured level of an identified defect in an amorphous nitride. In HSE06, eleven vertical levels in amorphous oxides were 0.9 eV from measured absorption, photoemission and detrapping energies (root mean square), which misses our bar of 0.6, though an absorption also has the attraction that these leave out. The error in a change was 1.2 eV, against 2.1 for predicting none. HSE06's thermodynamic levels in two silicate glasses failed against redox potentials in melts: under 80% of pairs were in order, and changes were worse than predicting none. A melt compensates each charge and these cells don't, and the errors follow the defect's charge, by about 1 eV for each unit.", "definitions": "A level is the Fermi level at which two relaxed charges are equal in energy, whatever barrier lies between them. A vertical level keeps the atoms of its first charge, and has no attraction between electron and hole. Each method's edges are its own highest filled and lowest empty levels of the same cell with nothing added. They can be tail states, and they and the film's own traps can lie on the miscoordinated atoms that a fast quench leaves. U is the level at which a charge gains an electron less that at which it loses one. It is given only at sites where every carrier is on or beside the defect, and the spin on the Sn changes in both steps with no bond between anions made or broken, so its mean needn't be the difference of the mean levels. A carrier counts as spread if under about half of it lies in a sphere of 15 atoms' volume. So small a cell can't hold a shallow, hydrogen-like state. A state with no unpaired electron is spin-restricted. Each method has its own state of each charge, which is the lowest that it found, except that one with a spread carrier has to be 0.7 eV lower to count, and one with a carrier trapped elsewhere 0.5 eV. Charges that weren't tried can be lower, as the film itself can trap further carriers. A bond is any contact within 0.45 Å of the covalent radii's sum that no third atom bridges at over 80°. Formation energies have the Fermi level at the method's own valence edge, and exchange atoms with grey Sn and Si. They leave out what the glass itself gained, where undoing the defect shows a gain. If the Sn held all the change, its formal valence would be the charge plus 4. An atom's spin or share is that in its Voronoi cell.", "charges_tried": ["+1", "0", "−1", "−2"], "site": "3 of 6", "place_angstrom": [8.74, 4.54, 7.14], "bonds_of_the_Si_that_was_there_in_r2scan": "N at 1.70, N at 1.72, N at 1.75, N at 1.76 Å", "the_host_cells_atoms_by_number_of_bonds_in_r2scan": {"N": {"2": 2, "3": 58, "4": 4}, "Si": {"4": 46, "5": 2}}, "structure_before_relaxing_made_from_the_r2scan_host": {"lattice_angstrom": [[10.363, -0.041, -0.136], [-0.044, 10.863, -0.003], [-0.137, -0.004, 10.615]], "positions_angstrom": {"N1": [3.04, 2.51, 8.43], "N2": [-0.09, 9.05, 1.24], "N3": [1.96, 9.87, 6.26], "N4": [-0.07, 11.38, 4.75], "N5": [0.28, 3.41, 8.57], "N6": [6.81, 1.57, 6.49], "N7": [0.49, 6.35, 8.91], "N8": [5.92, 7.85, 3.99], "N9": [4.31, 0.57, 6.84], "N10": [3.05, 3.86, 4.14], "N11": [4.93, 1.54, 4.39], "N12": [10.06, 4.34, 0.41], "N13": [9.51, 6.53, 1.94], "N14": [2.11, 1.58, 4.83], "N15": [7.26, 5.48, 0.38], "N16": [8.99, 7.84, 4.51], "N17": [4.69, 0.67, 9.92], "N18": [4.78, 9.0, 10.05], "N19": [0.64, 0.8, 7.42], "N20": [9.69, 5.72, 6.24], "N21": [2.15, 7.24, 5.91], "N22": [6.83, 2.34, 9.8], "N23": [4.6, 6.34, 0.4], "N24": [0.63, 3.12, 2.92], "N25": [9.13, 1.8, 0.97], "N26": [2.05, 4.66, 6.71], "N27": [8.69, 7.51, 9.84], "N28": [7.23, 5.23, 6.66], "N29": [8.1, 3.93, 2.38], "N30": [4.66, 8.51, 6.81], "N31": [4.69, 3.41, 6.43], "N32": [3.4, 6.92, 8.5], "N33": [0.88, 5.75, 4.14], "N34": [4.54, 5.79, 5.53], "N35": [4.69, 3.61, 0.44], "N36": [1.81, 2.39, 0.62], "N37": [10.05, 8.76, 7.19], "N38": [7.55, 8.2, 1.79], "N39": [2.55, 10.18, 0.77], "N40": [6.65, 3.65, 4.76], "N41": [8.69, -0.62, 2.88], "N42": [6.31, 1.79, 1.8], "N43": [3.6, 1.41, 2.37], "N44": [8.1, 1.71, 3.92], "N45": [7.56, 7.81, 6.54], "N46": [8.73, 0.95, 8.56], "N47": [0.87, 8.62, 3.64], "N48": [9.04, 2.95, 6.47], "N49": [3.75, 7.38, 2.89], "N50": [0.96, 0.48, 2.42], "N51": [7.62, 5.99, 4.08], "N52": [3.59, 9.48, 4.52], "N53": [2.67, 10.45, 8.66], "N54": [5.63, 10.14, 2.57], "N55": [8.56, 5.0, 8.76], "N56": [6.17, 7.05, 8.76], "N57": [2.23, 7.42, 0.35], "N58": [7.39, 10.55, 0.2], "N59": [5.56, 5.2, 2.7], "N60": [2.22, 4.71, 9.71], "N61": [8.18, 10.38, 5.86], "N62": [0.71, 9.08, 9.41], "N63": [2.53, 4.99, 1.76], "N64": [6.62, 9.94, 8.14], "Si65": [9.86, 1.98, 7.73], "Si66": [3.51, 10.14, 10.1], "Si67": [7.54, 6.21, 9.46], "Si68": [3.42, 2.16, 3.93], "Si69": [7.61, 0.29, 7.33], "Si70": [-0.07, 7.1, 3.56], "Si71": [3.61, 1.02, 8.36], "Si72": [1.25, 0.56, 5.87], "Si73": [4.93, 6.43, 3.76], "Si74": [6.28, 8.32, 7.52], "Si75": [5.98, 10.22, 9.72], "Si76": [1.0, 5.84, 5.91], "Si77": [5.22, 0.94, 2.8], "Si78": [3.81, 9.92, 6.21], "Si79": [7.52, 7.58, 3.44], "Si80": [2.05, 8.69, 4.9], "Si81": [8.7, 0.21, 4.36], "Si82": [7.75, 2.52, 5.39], "Si83": [1.98, 3.71, 8.28], "Si84": [2.07, 6.41, 9.5], "Si85": [10.15, 4.77, 9.37], "Si86": [2.92, 3.82, 0.46], "Si87": [9.01, 7.86, 0.9], "Si88": [2.27, 0.89, 1.43], "Si89": [0.0, 9.91, 2.71], "Si90": [6.99, 4.6, 3.44], "Si91": [5.61, 5.08, 0.93], "Si92": [0.8, 1.6, 3.7], "Si93": [5.21, 1.77, 6.05], "Si94": [1.71, 4.5, 3.22], "Si95": [7.26, 9.9, 1.81], "Si96": [1.07, 9.98, 7.97], "Si97": [3.63, 7.11, 6.8], "Si98": [0.2, 2.86, 1.2], "Si99": [5.88, 4.57, 6.0], "Si100": [3.42, 4.32, 5.73], "Si101": [7.94, 2.22, 2.23], "Si102": [5.66, 2.2, 0.15], "Si103": [3.22, 6.58, 1.46], "Si104": [8.75, 5.05, 1.27], "Si105": [8.83, 8.81, 6.04], "Si106": [4.71, 7.31, 9.63], "Si107": [1.38, 8.93, 0.37], "Si108": [10.0, 7.84, 8.69], "Si109": [8.15, 6.4, 5.68], "Si110": [8.03, 1.26, 10.16], "Si111": [4.7, 8.87, 3.36], "Sn112": [8.74, 4.54, 7.14]}}, "gap_in_hse06_ev": 4.19, "gap_in_r2scan_ev": 3.3, "levels": [{"charges": "+1/0", "above_valence_edge_in_hse06_ev": 0.66, "below_conduction_edge_in_hse06_ev": 3.53, "above_valence_edge_in_r2scan_ev": 0.15, "notes_on_hse06": ["Here a carrier lies mainly on the film's atoms beyond the defect's first neighbours at charge +1, in a trap that the film has anyway or that the defect made."]}, {"charges": "0/−1", "above_valence_edge_in_hse06_ev": 2.65, "below_conduction_edge_in_hse06_ev": 1.54, "above_valence_edge_in_r2scan_ev": 1.95}, {"charges": "−1/−2", "above_valence_edge_in_hse06_ev": 2.03, "below_conduction_edge_in_hse06_ev": 2.16, "above_valence_edge_in_r2scan_ev": 1.39}, {"charges": "0/−2", "above_valence_edge_in_hse06_ev": 2.34, "below_conduction_edge_in_hse06_ev": 1.85, "above_valence_edge_in_r2scan_ev": 1.67}], "vertical_levels": [{"from_charge": "0", "to_charge": "−1", "above_valence_edge_in_hse06_ev": 3.63, "below_conduction_edge_in_hse06_ev": 0.55}, {"from_charge": "−1", "to_charge": "0", "above_valence_edge_in_hse06_ev": 1.62, "below_conduction_edge_in_hse06_ev": 2.57}, {"from_charge": "−1", "to_charge": "−2", "above_valence_edge_in_hse06_ev": 3.77, "below_conduction_edge_in_hse06_ev": 0.41}, {"from_charge": "−2", "to_charge": "−1", "above_valence_edge_in_hse06_ev": 1.06, "below_conduction_edge_in_hse06_ev": 3.12}], "u_by_charge_in_hse06_ev": {"−1": -0.62}, "states_in_hse06": [{"charge": "+1", "unpaired_electrons": 1, "carriers": "some trapped elsewhere in the film", "lowest_of_the_charges_tried_at_fermi_levels": "below 0.66 eV", "formation_energy_in_r2scan_ev": 3.48, "correction_included_in_hse06_ev": 0.39, "bonds_of_the_added_Sn": "N at 2.03, N at 2.08, N at 2.10, N at 2.24, N at 2.50 Å", "atoms_with_most_spin": [{"atom": "N20", "spin": 0.79, "from_the_added_atom_angstrom": 3.7, "bonds": "Si at 1.71, Si at 1.73 Å"}], "other_minima": [{"uncorrected_energy_over_this_in_hse06_ev": 0.87, "unpaired_electrons": 1, "carriers": "on or beside the defect"}], "unpaired_electrons_tried_in_either_method": [1], "starts": {"HSE06": 3, "r²SCAN": 15}, "largest_force_ev_per_angstrom": 0.026, "relaxed_positions_of_atoms_that_moved_over_0.15_angstrom": {"N16": [9.02, 8.04, 4.39], "N28": [6.85, 5.05, 6.95], "N31": [4.57, 3.34, 6.34], "N45": [7.6, 7.67, 6.65], "N48": [9.0, 2.78, 6.51], "N51": [7.63, 5.99, 4.39], "Si99": [5.72, 4.51, 5.9], "Si109": [8.01, 6.07, 6.13], "Sn112": [7.55, 3.46, 8.09]}}, {"charge": "0", "unpaired_electrons": 0, "lowest_of_the_charges_tried_at_fermi_levels": "above 0.66 eV and below 2.34 eV", "formation_energy_in_r2scan_ev": 3.62, "bonds_of_the_added_Sn": "N at 2.01, N at 2.06, N at 2.11, N at 2.24, N at 2.52 Å", "unpaired_electrons_tried_in_either_method": [0], "starts": {"HSE06": 1, "r²SCAN": 8}, "largest_force_ev_per_angstrom": 0.013, "relaxed_positions_of_atoms_that_moved_over_0.15_angstrom": {"N16": [9.01, 8.06, 4.36], "N20": [9.74, 5.95, 6.25], "N28": [6.89, 5.06, 6.93], "N45": [7.58, 7.67, 6.63], "N48": [9.0, 2.77, 6.51], "N51": [7.59, 6.0, 4.36], "N55": [8.48, 5.09, 8.86], "Si99": [5.74, 4.53, 5.9], "Si109": [8.11, 6.06, 6.1], "Sn112": [7.56, 3.48, 8.08]}}, {"charge": "−1", "unpaired_electrons": 1, "carriers": "on or beside the defect", "formation_energy_in_r2scan_ev": 5.57, "correction_included_in_hse06_ev": -0.05, "bonds_of_the_added_Sn": "N at 2.04, N at 2.14, N at 2.21, N at 2.53 Å", "atoms_with_most_spin": [{"atom": "Sn112", "spin": 0.37}, {"atom": "N22", "spin": 0.17, "from_the_added_atom_angstrom": 2.2, "bonds": "Si at 1.67, Si at 1.71, Sn at 2.21 Å"}, {"atom": "N28", "spin": 0.14, "from_the_added_atom_angstrom": 2.1, "bonds": "Si at 1.62, Si at 1.73, Sn at 2.14 Å"}], "unpaired_electrons_tried_in_either_method": [1], "starts": {"HSE06": 1, "r²SCAN": 17}, "largest_force_ev_per_angstrom": 0.011, "relaxed_positions_of_atoms_that_moved_over_0.15_angstrom": {"N16": [9.02, 8.08, 4.35], "N20": [9.75, 5.99, 6.24], "N28": [6.87, 5.22, 6.88], "N48": [9.07, 2.74, 6.41], "N51": [7.64, 6.01, 4.32], "N55": [8.47, 5.15, 8.83], "Si67": [7.53, 6.35, 9.57], "Si99": [5.76, 4.55, 5.9], "Si109": [8.11, 6.11, 6.07], "Sn112": [7.4, 3.57, 8.13]}}, {"charge": "−2", "unpaired_electrons": 0, "carriers": "on or beside the defect", "lowest_of_the_charges_tried_at_fermi_levels": "above 2.34 eV", "formation_energy_in_r2scan_ev": 6.97, "correction_included_in_hse06_ev": 0.25, "bonds_of_the_added_Sn": "N at 2.17, N at 2.19, N at 2.19 Å", "unpaired_electrons_tried_in_either_method": [0, 2], "starts": {"HSE06": 1, "r²SCAN": 29}, "largest_force_ev_per_angstrom": 0.006, "relaxed_positions_of_atoms_that_moved_over_0.15_angstrom": {"N4": [-0.04, 11.13, 4.61], "N15": [7.25, 5.59, 0.51], "N16": [9.04, 8.08, 4.35], "N20": [9.79, 5.99, 6.23], "N27": [8.72, 7.67, 9.93], "N28": [7.0, 5.03, 6.78], "N45": [7.6, 7.68, 6.62], "N48": [9.33, 2.5, 6.12], "N51": [7.67, 6.0, 4.29], "N55": [8.33, 5.18, 8.86], "N56": [6.17, 7.19, 8.86], "Si67": [7.55, 6.44, 9.63], "Si85": [9.91, 4.77, 9.19], "Si89": [0.02, 9.95, 2.85], "Si99": [5.81, 4.5, 5.83], "Si109": [8.15, 6.05, 6.08], "Sn112": [6.43, 4.12, 8.67]}}]}